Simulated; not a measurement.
{"film": "amorphous InGaZnO₄", "defect": "an oxygen vacancy", "method": "Plane-wave PAW DFT in VASP 6.6.1, with the potentials In_d, Ga_d_GW, Zn, O and H, at 450 eV, in a periodic amorphous cell of about 72 metal atoms, made self-consistent at the one k-point (¼, ¼, ¼). Each run begins with a rough one in PBEsol, which in a charged cell gives a BRMIX warning, as it starts from neutral atoms. Every run is a single point at a structure that r²SCAN relaxed in our DFT code, in a cell that a learned potential had quenched. A defect's structure is a minimum from a search about one site. It needn't be the lowest there, nor its charge the stable one. The cell has one defect for about 100 O, and a uniform background cancels any charge. Its O are matched to the perfect film's by the least movement, which also names any vacant site, and a distance from the defect is from the nearest of that site and its H. r²SCAN and LAK are meta-GGAs, and HSE06 is a screened hybrid. A quadrupole coupling, as NMR sees it, is C_Q = eQV_zz/h, where V_zz is the largest principal value in size of the electric field gradient at the nucleus, with the atoms at rest and no spin. η is that tensor's asymmetry, from 0 to 1, and near 1 the sign of C_Q means little. Q is 2.85783 for ²H, −25.58 for ¹⁷O, 772 for ¹¹⁵In, 107 for ⁷¹Ga and 122 for ⁶⁷Zn, in mb (Pyykkö, Mol. Phys. 116, 1328, 2018), the last good to 8%. The cores are frozen, so their polarisation is left out. The atoms described are any H, any hydroxyl's O, the nearest metal to any H on metal and, where electrons are trapped, the nearby metal or pair of metals whose spheres gain most s electrons in r²SCAN. Beside an H, those must also match the metals that hold the electrons in our DFT code. If that leaves no O or no metal, the most changed one is added, which is that within 4 Å whose 1s level the defect moves most, up or down. In, Ga and Zn count as bonded to O within 2.65, 2.35 and 2.5 Å, and to H within 2.45, 2.2 and 2.25, and H to O within 1.3.", "film's_making": "The film is modelled by 8 cubic, periodic and stoichiometric cells of 168 atoms, with no surface and no hydrogen of their own. A learned potential cooled each from a melt, at 10 K/ps from 1,900 to 700 K, at no pressure. r²SCAN relaxed the cells to zero pressure, though a cube keeps a shear stress of about 1 GPa, and aged them: it put a vacancy (neutral, and +2) or a proton at each O, or a hydride beside each metal atom, relaxed, undid that and relaxed again, and kept any form that was over 0.04 eV lower with no O–O or metal–metal bond. A wider search can still find lower ones. A sputtered or ALD film isn't made so, and its structure may differ.", "known_errors": "Against PySCF's r²SCAN with all electrons in 11 small molecules, the gradients at In, Ga and Zn were on average 10 to 12% too small with the usual potentials, and 2 to 4% with semicore ones, which free the next s and p shells. With either they were about 4% too small at O, and 3% too large at H. In four cells of amorphous InGaZnO₄, semicore potentials raised In's by 10%, Ga's by 9% and Zn's by 4%. No value here is corrected for that. In five defects' cells with the usual potentials, a cutoff of 600 eV or four k-points moved an element's in r²SCAN by under 1% on average. No larger cell was tried, and no second code has repeated a film.", "lab_check": "Against seven measured couplings of Zn, Ga and O in crystalline oxides and hydroxides, r²SCAN's median miss was 20%, which misses our bar of 15%, LAK's 20% and HSE06's 18%. r²SCAN's were 20 to 26% too small at three Ga, 43% at the one Zn, and up to 17% too large at three O. With semicore potentials, which we tried afterwards, its median miss was 18%. We found none at In or H, or in a film.", "series": "Quadrupole couplings: oxygen vacancies in amorphous InGaZnO₄", "cell": {"name": "cell 5, site 102", "atoms_with_no_defect": "In24 Ga24 Zn24 O96", "side_Å": 12.84, "film's_density_g/cm³": 5.84}, "charge": "+2", "metals_about_the_vacant_site_in_the_perfect_film": "InGa2Zn", "atoms_within_4_Å_of_the_defect_or_described_below,_by_their_numbers_in_this_cell,_xyz_in_Å": "the vacant site: 0.00 0.00 0.00; In 10: 1.00 -1.78 -1.12; Zn 60: 1.40 -0.11 1.88; Ga 44: -2.24 -0.28 -0.76; O 95: -1.14 -1.97 -0.79; O 140: 1.76 1.56 0.79; O 91: 1.49 0.12 -2.00; Ga 29: 1.80 1.67 -1.01; O 130: -0.16 -1.39 2.27; O 132: 2.40 -1.28 0.47; O 93: -2.36 1.51 -0.21; Ga 30: -1.30 -2.28 1.18; O 118: -2.64 -0.99 1.08; O 136: -1.66 0.37 -2.50; Zn 66: -1.36 0.10 2.89; O 161: 0.43 2.74 -1.69; O 77: 0.31 1.23 3.06; Zn 52: 0.08 0.34 -3.46; O 143: 0.93 -3.42 0.25; Ga 32: 0.37 2.94 2.37; In 2: -1.95 2.47 -2.25; O 76: -0.75 3.68 1.04", "about_this_form": ["The film doesn't go back once this defect is undone, so its changes include a lasting rearrangement."], "nuclei": [{"nucleus": "¹⁷O of atom 95", "is": "the most changed O within 4 Å", "neighbours_(and_how_many_O_each_metal_has)": "Ga at 1.96 Å (4 O), Ga at 2.00 Å (4 O), Ga at 2.02 Å (5 O), In at 2.17 Å (5 O)", "from_the_defect_Å": 2.41, "in_the_perfect_film": "Ga at 1.85 Å (4 O), Ga at 1.95 Å (5 O), Ga at 2.14 Å (6 O), In at 2.17 Å (6 O)", "moved_from_there_Å": 0.22, "in_the_perfect_film_in_r²SCAN": {"C_Q_MHz": -2.92, "η": 0.99}, "C_Q_MHz": {"r²SCAN": -2.95, "LAK": -2.91, "HSE06": -2.98}, "η": {"r²SCAN": 0.07, "LAK": 0.04, "HSE06": 0.1}}, {"nucleus": "⁷¹Ga of atom 44", "is": "the most changed metal within 4 Å", "neighbours": "O at 1.86, 1.88, 1.95, 2.01 and 2.02 Å; nearest metal Zn at 2.79 Å", "from_the_defect_Å": 2.38, "in_the_perfect_film": "O at 1.92, 1.93, 1.99, 2.01, 2.06 and 2.14 Å; nearest metal Ga at 2.92 Å", "moved_from_there_Å": 0.41, "in_the_perfect_film_in_r²SCAN": {"C_Q_MHz": -8.8, "η": 0.7}, "C_Q_MHz": {"r²SCAN": 13.0, "LAK": 13.1, "HSE06": 13.7}, "η": {"r²SCAN": 0.75, "LAK": 0.74, "HSE06": 0.74}}], "other_atoms_within_4_Å": {"columns": "the atom (and its neighbours), its distance from the defect in Å, C_Q in MHz in the perfect film in r²SCAN, the same here in r²SCAN, LAK and HSE06, and η here in r²SCAN", "rows": ["In 10 (5 O, was 6 O) 2.33 -206 235 232 249 0.77", "Zn 60 (5 O, was 6 O) 2.35 16.0 15.7 16.2 15.6 0.25", "O 140 (GaZn2, was GaZn3) 2.48 -2.36 -3.26 -3.07 -3.44 0.99", "O 91 (InGaZn2) 2.50 -2.50 -2.91 -2.75 -3.05 0.77", "Ga 29 (4 O) 2.66 16.8 -15.8 -16.0 -16.7 0.68", "O 130 (GaZn2, was Ga2Zn2) 2.67 -3.52 -3.02 -2.84 -3.17 0.35", "O 132 (InGaZn2) 2.76 -1.75 1.45 1.42 1.49 0.85", "O 93 (InGa2) 2.81 5.58 5.05 4.69 5.25 0.69", "Ga 30 (4 O, was 5 O) 2.88 23.4 29.1 29.5 30.3 0.40", "O 118 (Ga2Zn2) 3.02 -1.63 -2.18 -2.06 -2.27 0.73", "O 136 (In2GaZn) 3.02 1.72 -1.92 -1.82 -1.99 0.77", "Zn 66 (5 O) 3.19 11.1 21.3 21.8 21.8 0.96", "O 161 (InGa2Zn, was Ga2Zn) 3.25 3.40 2.65 2.42 2.80 0.83", "O 77 (GaZn3) 3.32 -4.02 -3.83 -3.66 -3.99 0.72", "Zn 52 (4 O) 3.47 22.3 21.7 22.2 21.9 0.28", "O 143 (In2Ga, was In2Ga2) 3.56 3.21 3.96 3.72 4.13 0.36", "Ga 32 (4 O) 3.79 -15.1 -18.8 -18.9 -19.6 0.69", "In 2 (6 O, was 5 O) 3.87 -177 -189 -188 -199 0.10", "O 76 (InGa2) 3.90 5.73 5.55 5.24 5.72 0.02"]}, "run_times": ["r²SCAN ground state, with core levels and field gradients, in VASP, 2 runs (167 to 168 atoms): 502 to 988 s each on 16 vCPUs (AMD EPYC, Intel Xeon).", "LAK ground state, with core levels and field gradients, in VASP (167 atoms): 964 s on 16 vCPUs (Intel Xeon).", "HSE06 ground state, with core levels and field gradients, in VASP (167 atoms): 3,110 s on 16 vCPUs (AMD EPYC)."]}